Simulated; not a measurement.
{"formula": "Ni0.5Fe1.5B", "space_group": "I4/mcm", "property": "random alloy", "of": {"alloy": "(Ni1-xFex)2B", "x": 0.75}, "method": {"name": "r²SCAN on a special quasirandom cell of 48 atoms, at 0 K and without the entropy of mixing", "program": "The DFT code, and icet 4.0 for the arrangement", "known_error": "We have no test on such alloys, and in our tests on eight alloys of two metals, the mixing energy missed the measured or fitted one by 17 meV per atom on average, and by 48 in Cu–Au."}, "notes": ["In our tests on metals, r²SCAN made strong magnets' moments 14% too large on average, and gave moments to many that have no magnetic order, which can also shift a mixing energy.", "r²SCAN puts the magnetic metals Cr, Fe and Co too low in energy beside many of their compounds, so one that has been made can seem unstable, most of all where that element is among its competing phases. In our tests, the formation energies of CoSb, Co₂P, Zr₂Co, HfCo₂, FeGe, FeSi and Cr₃Si lay about 0.1 to 0.2 eV per atom above measured ones, but those of Pt's alloys with Cr or Fe (CrPt₃, FePt, FePt₃ and Fe₃Pt) lay about as far below."], "structure": {"cell": {"a": 5.068, "c": 4.207}, "sites": [[{"Ni": 0.25, "Fe": 0.75}, "8h", 0.1664, 0.6664, 0], ["B", "4a", 0, 0, 0.25]], "relaxed_in": "r²SCAN", "starting_structure": "one between the relaxed Ni2B and Fe2B, both begun in the structure of Ni2B, which is a measured one from the Crystallography Open Database"}, "values": {"mixing_energy_meV_per_atom": 27.1, "interaction_parameter_eV_per_shared_site": 0.217, "formation_energy_eV_per_atom": -0.227, "net_spin_moment_μB_per_atom": 1.21, "mean_sizes_of_spin_moments_in_atomic_spheres_μB": {"Fe": 2.43, "Ni": 0.4, "B": 0.13}, "density_g_per_cm3": 7.62, "volume_Å3_per_atom": 9.01, "volume_above_vegards_law_percent": 0.2}, "ground_state": {"method": "r²SCAN", "program": "dft", "energy_above_hull_meV_per_atom": 27}, "notes_on_the_results": {"notes": ["The mixing energy takes the end members on the cell's own k-points, and would be 27.1 meV per atom with them on their usual meshes. In our tests on small cells of metals, the k-points left errors of up to 4 meV per atom in the mixing energy.", "The cell's spins were started in the ferromagnetic order that was found for Fe2B. No other start was tried, so a lower state may exist, and a real alloy's spins may be disordered. The mixing energy is taken from each end member's own lowest state, which for Ni2B has no moments.", "The structure is the supercell's average, in Ni2B's symmetry, and the atoms lie up to 0.07 Å from its sites. A learned potential took the relaxation's first steps, and DFT finished it.", "The formation energy is relative to ferromagnetic bcc Fe, ferromagnetic fcc Ni and α-rhombohedral B.", "Another structure of this formula, one from OQMD in space group Fmm2, lies 6 meV per atom below the crystal. That structure has a formation energy of −0.234 eV per atom and 9.0 Å³ per atom, and is listed with 6 atoms in its primitive cell. On its own mesh of k-points, that structure's gap is zero in r²SCAN."]}, "run_times": {"this_property": ["r²SCAN single point, 26 runs: from 5 s (6 atoms, 9×9×9 k-mesh, light settings) to 16 s (6 atoms, 12×12×12 k-mesh, spin-polarised) on 4 vCPUs (AMD EPYC), summing to 4.5 min.", "r²SCAN single point, 3 runs (spin-polarised): from 10 s (12 atoms, 768 k-points) to 6.0 min (48 atoms, 6×6×6 k-mesh) on 16 vCPUs (AMD EPYC), summing to 6.4 min.", "r²SCAN relaxation (6 atoms, 9×9×9 k-mesh, 9 steps): 11 s on 4 vCPUs (AMD EPYC).", "r²SCAN relaxation, 5 runs (spin-polarised): from 10 s (6 atoms, 9×9×9 k-mesh, 6 steps) to 8.9 min (48 atoms, 5×5×5 k-mesh, 6 steps) on 16 vCPUs (AMD EPYC), summing to 9.8 min.", "r²SCAN single point with band energies (6 atoms, 864 k-points, bands at 349 k-points): 18 s on 4 vCPUs (AMD EPYC).", "r²SCAN single point with band energies (6 atoms, 12×12×12 k-mesh, bands at 349 k-points, spin-polarised): 11 s on 16 vCPUs (AMD EPYC).", "The learned potential PET-OMat, first guess at the structure, which DFT may not use (6 atoms): 10 s on 4 vCPUs (AMD EPYC).", "The learned potential PET-OMat, relaxations of the shaken end members, with the choice of their supercell (48 atoms): 21 s on 4 vCPUs (AMD EPYC).", "icet and the learned potential PET-OMat, search for a special quasirandom structure, and its relaxation to start DFT from (48 atoms): 24 s on 4 vCPUs (AMD EPYC).", "Together these used 4.7 vCPU-hours.", "Its runs, timed or not, include those on its pure end members."]}}